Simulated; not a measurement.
{"formula": "Cs2NaAlP2", "space_group": "Ibam", "property": "spin–orbit splittings at the band edges", "method": {"name": "r²SCAN with spin–orbit coupling", "program": "dft", "known_error": "In our tests on 11 semiconductors with no atom heavier than tellurium, r²SCAN's split-off energies were typically 5% under the measured ones (in Carrier and Wei, arXiv:cond-mat/0403409), while its gaps are usually too narrow, and its spin splittings have had only one test against measurement (Sakano et al., arXiv:1205.3005)."}, "notes": ["The bands, and so the gap, were made self-consistent with spin–orbit coupling, with no atom moved.", "The crystal has an inversion, which with time reversal keeps every level twofold, so no band's spins are split.", "Coordinates of k are in the reciprocal axes of the conventional cell.", "The remaining notes are on the crystal's structure and ground state.", "The gap in r²SCAN+rVV10 is typically 20 to 30% too narrow, by our tests."], "caution": "The crystal's structure or ground state is in some doubt; see the notes after the results.", "values": {"r²SCAN_gap_without_the_coupling_eV": 1.82, "r²SCAN_gap_with_the_coupling_eV": 1.82, "valence_top_at": "near k = (0.4, 0.01, 0)", "conduction_bottom_at": "Γ", "valence_spin_splitting_meV": 0, "valence_spin_splitting_coefficient_α_eV_Å": 0, "conduction_spin_splitting_meV": 0, "conduction_spin_splitting_coefficient_α_eV_Å": 0}, "structure": {"cell": {"a": 6.693, "b": 16.016, "c": 6.361}, "sites": [["Cs", "8j", 0.2256, 0.1764, 0], ["Na", "4a", 0, 0, 0.25], ["Al", "4b", 0.5, 0, 0.25], ["P", "8j", 0.1969, 0.4188, 0]], "relaxed_in": "r²SCAN+rVV10", "starting_structure": "a calculated one, made by putting other elements into a structure from the Materials Project or the Crystallography Open Database and relaxing it with the learned potential PET-OMat"}, "ground_state": {"method": "r²SCAN+rVV10", "program": "dft", "energy_above_hull_meV_per_atom": 0, "magnetic_order": "none"}, "notes_on_the_results": {"notes": ["Without the coupling, neither edge is a threefold level that lies clear of the other bands, so no split-off energy is given.", "The remaining notes are on the crystal's structure and ground state.", "The crystal's strongest bonds, judged by their lengths, formed layers before its relaxation, and now form a three-dimensional network."]}, "run_times": {"this_property": ["r²SCAN single point, 2 runs (12 atoms): 10 s (32 k-points) and 14 s (120 k-points) on 4 vCPUs (Intel Xeon).", "r²SCAN single point with band energies (12 atoms, 32 k-points, bands at 61 k-points): 4 s on 16 vCPUs (AMD EPYC).", "r²SCAN single point with band energies, 2 runs (12 atoms, 32 k-points): 12 s (bands at 19 k-points) and 13 s (bands at 15 k-points) on 4 vCPUs (Intel Xeon).", "r²SCAN+SOC single point with band energies (12 atoms, 32 k-points, with a search for the band edges over many further k-points): 17 s on 16 vCPUs (Intel Xeon).", "Together these used 8.9 vCPU-minutes."]}}